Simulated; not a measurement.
{"formula": "SrCu5P3", "space_group": "Cmcm", "property": "relaxed structure and formation energy", "method": {"name": "r²SCAN", "program": "dft", "known_error": "On compounds other than oxides and halides in our tests, it missed measured formation enthalpies by 0.06 eV per atom and volumes by 1.6% on average. Its competing phases and elements may have used any of our builds. Put on one zero, their energies agreed within 0.13 meV per atom in nine of ten, but about one magnetic run in fifty ended in another state."}, "notes": ["A learned potential took the relaxation's first steps, and DFT finished it. No distortion of lower symmetry was looked for, except any that an order of spins or orbitals brings, so the crystal may be unstable against one.", "The hull is built from a list of measured and predicted phases of these elements, in the same method. Most of those were relaxed by a learned potential and then loosely by DFT, which in a few left the potential's cell as it was.", "In our tests the cohesive energies of 22 transition metals missed by 0.4 eV per atom on average, and a compound carries its elements' errors in proportion.", "The states at the Fermi level are averaged over about 0.1 eV.", "A label such as Cu1 counts that element's sites, in the structure's order.", "The formation energy is relative to fcc Sr (ferromagnetic in r²SCAN, unlike the real metal; the moments lower that metal by about 8 meV per Sr atom), fcc Cu and black P (measured enthalpies usually start from red P or else from white P, which lies higher).", "Our list of phases has no other structure of this formula, so none was compared."], "structure": {"cell": {"a": 3.797, "b": 12.123, "c": 11.791}, "sites": [["Sr", "4c", 0, 0.1629, 0.25], ["Cu", "4a", 0, 0, 0], ["Cu", "8f", 0, 0.1926, 0.5646], ["Cu", "8f", 0, 0.4456, 0.1457], ["P", "4c", 0, 0.8802, 0.25], ["P", "8f", 0, 0.3803, 0.5459]], "relaxed_in": "r²SCAN", "before_relaxation": {"source": "a calculated one from the Alexandria database", "space_group": "Cmcm", "cell": {"a": 3.824, "b": 12.225, "c": 11.875}, "sites": [["Sr", "4c", 0, 0.163, 0.25], ["Cu", "4a", 0, 0, 0], ["Cu", "8f", 0, 0.1936, 0.5645], ["Cu", "8f", 0, 0.4457, 0.1459], ["P", "4c", 0, 0.8804, 0.25], ["P", "8f", 0, 0.3806, 0.5457]]}}, "values": {"formation_energy_eV_per_atom": -0.421, "energy_above_hull_meV_per_atom": 0, "cohesive_energy_eV_per_atom": 3.91, "band_gap_eV": 0.0, "states_at_fermi_level_per_eV_per_atom": 0.35, "unenhanced_sommerfeld_coefficient_mJ_per_K2_per_mol_of_atoms": 0.81, "density_g_per_cm3": 6.1, "volume_Å3_per_atom": 15.08, "magnetic_order": "none", "dimensions_of_bonding": 3, "is_polar": false, "nearest_neighbours_Å": {"Cu–P": 2.29, "Sr–P": 3.11}, "neighbours": {"Sr": "7 P (4 at 3.11, 2 at 3.25 and 1 at 3.43 Å) and 12 Cu at 3.38 to 3.64 Å", "Cu1": "4 P at 2.45 Å and 6 Cu (2 at 2.46 and 4 at 2.64 Å) [2 more P at 3.29 Å]", "Cu2": "4 P (1 at 2.29, 1 at 2.36 and 2 at 2.47 Å) and 5 Cu (1 at 2.46, 2 at 2.71 and 2 at 2.80 Å) [CuP₄ tetrahedron, angles 101 to 118°]", "Cu3": "4 P (1 at 2.39, 2 at 2.40 and 1 at 2.42 Å) and 5 Cu (1 at 2.46, 2 at 2.64 and 2 at 2.71 Å)", "P1": "6 Cu (2 at 2.36 and 4 at 2.40 Å) and 3 Sr (2 at 3.25 and 1 at 3.43 Å)", "P2": "7 Cu at 2.29 to 2.47 Å and 2 Sr at 3.11 Å"}, "shortest_distances_of_other_pairs_Å": {"Sr–Sr": 3.8}, "lowest_mixture_of_other_formulas": [{"formula": "SrCu10P4", "space_group": "C2/m", "share_of_atoms": 0.556, "formation_energy_eV_per_atom": -0.285, "structure_is_by_analogy": true}, {"formula": "Sr2Cu3P4", "space_group": "Ibam", "share_of_atoms": 0.333, "formation_energy_eV_per_atom": -0.734, "structure_is_by_analogy": true}, {"formula": "Cu2P", "space_group": "Fm-3m", "share_of_atoms": 0.111, "formation_energy_eV_per_atom": -0.123, "structure_is_from": "Alexandria"}], "energy_above_that_mixture_meV_per_atom": -4}, "notes_on_the_results": {"notes": ["Through its 7 P, Sr shares faces with 2 Sr, edges with 14 Cu, and corners with 4 Sr and 18 Cu. Through its 4 P, Cu1 shares edges with 2 Sr and 8 Cu, and corners with 4 Sr and 8 Cu (Cu–P–Cu 128 to 134°). Through its 4 P, Cu2 shares edges with 3 Sr and 5 Cu, and corners with 3 Sr and 13 Cu (Cu–P–Cu 101 to 145°). Through its 4 P, Cu3 shares edges with 3 Sr and 6 Cu, and corners with 4 Sr and 10 Cu (Cu–P–Cu 105 to 145°).", "The relaxed crystal is itself among the listed phases, one from Alexandria.", "No lower state came from starting with parallel spins."]}, "run_times": {"relaxation_and_ground_state": ["The learned potential PET-MAD, first guess at the structure, which DFT may not use (18 atoms): 14 s on 4 vCPUs (AMD EPYC).", "r²SCAN single point, 4 runs (18 atoms): from 13 s (108 k-points, light settings) to 67 s (324 k-points) on 4 vCPUs, summing to 2.6 min.", "r²SCAN single point (18 atoms, 108 k-points, spin-polarised, light settings): 12 s on 16 vCPUs (Intel Xeon).", "r²SCAN relaxation (18 atoms, 180 k-points, 4 steps): 33 s on 16 vCPUs (Intel Xeon).", "r²SCAN single point with band energies (18 atoms, 192 k-points, bands at 147 k-points): 4.0 min on 4 vCPUs (AMD EPYC 7R43).", "Together these used 40 vCPU-minutes."]}}